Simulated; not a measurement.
{"what": "The passage of one Mn atom through monolayer 1H-MoSe₂ with O in place of one Se of the upper face.", "series": ["Metals through monolayer 1H-MoSe₂ with O in place of one Se of the upper face (the metal changes)", "Mn through openings in monolayer 1H-MoSe₂ (the opening changes)", "Mn through sheets with O in place of one chalcogen of the upper face (the sheet changes)"], "method": "Plane-wave PAW DFT in our DFT code, with a smooth cutoff about 540 eV, Gaussian smearing of 0.01 eV, a dipole correction and a search for lower electronic states at each minimum and top. Structures, and every value that names no other method, are from r²SCAN+rVV10 on Γ alone, at its own lattice constant. The values of HSE06+rVV10, rev-vdW-DF2, RPBE are single points at those structures, and not their own minima or saddles. HSE06's rVV10 has our DFT code's own fitted damping. RPBE has no dispersion. Each value under energies includes the change that r²SCAN+rVV10 gave on a Γ-centred 3×3 k-mesh. The periodic cell is neutral, with one guest, and the sheet free-standing, with no substrate, metal film or field. Energies are static, with no zero-point or thermal terms, and with collinear spin and no spin–orbit coupling.", "search": "The learned potential PET-MAD-S 1.6 proposed the structures: it dropped the atom on up to ten spots of each face (or of one, where they're alike) and put it at 16 random places in the sheet, all within 2.5 Å of the defect's middle, and relaxed 14 ways through, of which 1 had its minima relaxed in DFT. The minima and tops given here were then relaxed in r²SCAN+rVV10, with every atom free and the cell fixed, the tops by a climbing elastic band. The atom was also dropped into the widest channel in r²SCAN+rVV10 itself. The path is the lowest over all those hops, which may be joined through copies by symmetry. Hops that looked far lower than the highest weren't climbed. No path was tried on which the atom stays behind in place of one of the sheet's, so a lower route may exist.", "lab_check": "The barriers are unchecked, as we found no measured one for a metal's passage through a known opening. Against related measurements, mostly on supported sheets or bulk crystals, r²SCAN+rVV10 missed two of our marks. Taking a top under the free atom's energy plus 0.3 eV as passable, it gave 4 of 5 reported outcomes (3 of them inferred with DFT's help), but not the only one that was blocked, Au at bilayer silica. For K on graphene it gave a binding 46% (0.46 eV) stronger, and a height just over 7% lower, than those on graphite, against marks of 25% and 7%. It met our marks on 6 bond lengths in graphene's holes (1.2% off on average; 4 are EXAFS fits of N-doped carbon powders) and on adatoms' sites and magnetism (5 of 6 right, but not Co's site).", "known_errors": "The search can miss a lower path or minimum. A second one, with other random starts and twice the effort, moved 5 of 58 random cases' barriers by over 0.1 eV: one down by 0.4 eV (53%), and four up by 8 to 14%. Another learned potential led DFT to a barrier over 0.1 eV lower in 2 of 27 (by 4 to 5%), and to such a deeper minimum in 1 of 28 (by 7% of its binding). Cells about twice as large moved 10 barriers by 0.05 eV on average (1.5% of their mean, but 45% of the smallest), and their binding energies by up to 7%, though the cases that depend most on the k-mesh weren't among them. In 4 cases VASP, on the same structures, differed by up to 0.02 eV in the barrier (at most 8%) and up to 0.13 eV in the binding energy (29% of that one).", "definitions": "A minimum counts if the guest has pulled none of the sheet's atoms from its place and lies within 3.3 Å of the defect's axis, or else only where no other was found. A landing is the lowest such one that an atom dropped from that side relaxed into, which can lie within the sheet, or at which the proposed paths stopped at over 2.2 Å from the middle on that side, if the way from there has the same top. A barrier is the path's top over that landing, so it leaves out the energy to get away again afterwards. The binding energy is the free atom's and the empty sheet's, less that of the deepest minimum that counts, which needn't lie on the path. A height is over the sheet's middle plane, as that lies about the atom. The solid metal is Mn started in its antiferromagnetic γ form, which in r²SCAN+rVV10 slides to bcc.", "empty_sheet": {"cell": "Mo27Se53O1", "unstrained_lattice_constant_A": 3.304, "faces_are_alike": false, "widest_straight_channel_radius_to_the_nuclei_A": 1.83, "cell_moment_muB": {"r²SCAN+rVV10": 0.0, "HSE06+rVV10": 0.0, "rev-vdW-DF2": 0.0, "RPBE": 0.0}, "highest_filled_and_lowest_empty_level_from_the_upper_vacuum_eV": {"r²SCAN+rVV10": [-5.63, -4.09], "HSE06+rVV10": [-5.86, -3.95]}, "about": "This is the lowest form that was found from starts near the plain cut. One whose atoms have hopped to other sites could be lower.", "largest_move_as_the_opening_relaxed_A": 0.25}, "free_atom_moment_muB": {"r²SCAN+rVV10": 5.0, "HSE06+rVV10": 5.0, "rev-vdW-DF2": 5.0, "RPBE": 5.0}, "outcome": "In r²SCAN+rVV10 the cell's moment is 5 μB at the upper landing and 1 at the top, so the barrier assumes that the spin changes freely on the way.", "energies": {"barrier_from_above_eV": {"r²SCAN+rVV10": 2.39, "HSE06+rVV10": 2.93, "rev-vdW-DF2": 1.52, "RPBE": 1.9}, "barrier_from_below_eV": {"r²SCAN+rVV10": 1.76, "HSE06+rVV10": 2.3, "rev-vdW-DF2": 0.86, "RPBE": 1.38}, "binding_energy_eV": {"r²SCAN+rVV10": 1.55, "HSE06+rVV10": 1.37, "rev-vdW-DF2": 1.26, "RPBE": 0.68}, "top_over_the_free_atom_eV": {"r²SCAN+rVV10": 0.84, "HSE06+rVV10": 1.56, "rev-vdW-DF2": 0.27, "RPBE": 1.22}, "deepest_minimum_over_the_solid_metal_eV": {"r²SCAN+rVV10": 1.9}, "top_over_the_solid_metal_eV": {"r²SCAN+rVV10": 4.29}, "deepest_minimum_over_an_adatom_on_the_perfect_sheet_eV": {"r²SCAN+rVV10": -0.67, "HSE06+rVV10": -0.69, "rev-vdW-DF2": -0.64, "RPBE": -0.51}, "top_over_an_adatom_on_the_perfect_sheet_eV": {"r²SCAN+rVV10": 1.72, "HSE06+rVV10": 2.24, "rev-vdW-DF2": 0.88, "RPBE": 1.39}}, "agreement": {"barrier_from_above": "The 4 functionals span 1.41 eV (59% of r²SCAN+rVV10's value), and agree on the sign.", "binding_energy": "The 4 functionals span 0.87 eV (56% of r²SCAN+rVV10's value), and agree on the sign.", "top_over_the_free_atom": "The 4 functionals span 1.29 eV (154% of r²SCAN+rVV10's value), and agree on the sign."}, "rates": {"about": "log₁₀ of the passages a second of an atom at the upper landing, by Arrhenius's law with an assumed, and not calculated, attempt frequency of 10¹³ per second. It leaves out getting away on the far side, and the atom's leaving by easier ways.", "at_100_C": {"r²SCAN+rVV10": -19.3, "HSE06+rVV10": -26.6, "rev-vdW-DF2": -7.5, "RPBE": -12.7, "spread_in_decades": 19.0}, "at_400_C": {"r²SCAN+rVV10": -4.9, "HSE06+rVV10": -8.9, "rev-vdW-DF2": 1.6, "RPBE": -1.2, "spread_in_decades": 10.6}}, "landing_from_above": {"height_A": 2.86, "nearest_neighbours_A": {"O": [2.03], "Se": [2.71, 2.71], "Mo": [2.98]}, "guest_hirshfeld_moment_muB": 5.2, "guest_bader_charge_e": 0.82, "largest_move_of_a_sheet_atom_A": 0.1, "cell_moment_muB": {"r²SCAN+rVV10": 5.0, "HSE06+rVV10": 5.0, "rev-vdW-DF2": 5.0, "RPBE": 5.0}, "highest_filled_and_lowest_empty_level_from_the_upper_vacuum_eV": {"r²SCAN+rVV10": [-4.23, -3.99], "HSE06+rVV10": [-4.53, -3.85]}}, "landing_from_below": {"height_A": -3.33, "nearest_neighbours_A": {"Se": [2.6, 2.6, 2.6]}, "guest_hirshfeld_moment_muB": 5.31, "guest_bader_charge_e": 0.72, "largest_move_of_a_sheet_atom_A": 0.16, "cell_moment_muB": {"r²SCAN+rVV10": 5.0, "HSE06+rVV10": 5.0, "rev-vdW-DF2": 5.0, "RPBE": 5.0}, "highest_filled_and_lowest_empty_level_from_the_upper_vacuum_eV": {"r²SCAN+rVV10": [-4.38, -4.11], "HSE06+rVV10": [-4.73, -3.98]}}, "top_of_the_path": {"height_A": -0.28, "nearest_neighbours_A": {"O": [2.16], "Se": [2.34, 2.4, 2.42, 2.66], "Mo": [2.36, 2.47, 2.51]}, "guest_hirshfeld_moment_muB": 2.16, "guest_bader_charge_e": 0.74, "sheet_bonds_opened": ["Mo–Se from 2.54 to 3.21 Å", "Mo–Se from 2.52 to 3.83 Å"], "sheet_bonds_made": ["Mo–Se from 4.05 to 2.77 Å"], "largest_move_of_a_sheet_atom_A": 1.18, "cell_moment_muB": {"r²SCAN+rVV10": 1.0, "HSE06+rVV10": 1.0, "rev-vdW-DF2": 1.0, "RPBE": 1.0}, "highest_filled_and_lowest_empty_level_from_the_upper_vacuum_eV": {"r²SCAN+rVV10": [-5.2, -4.7], "HSE06+rVV10": [-5.48, -4.53]}, "energy_of_bending_the_sheet_alone_eV": 5.3}, "path": {"about": "From above to below, in r²SCAN+rVV10, without the finer mesh. Energies count from the landing from above, and the images' include the smearing's entropy.", "steps": [{"minimum_eV": 0.0, "height_A": 2.86, "nearest_neighbours_A": {"O": [2.03], "Se": [2.71, 2.71], "Mo": [2.98]}}, {"hop": "climbed", "top_eV": "at one of its ends", "images_height_A": [2.86, 2.9, 2.92, 2.91, 2.88, 2.86, 2.74, 2.52, 2.22], "images_eV": [0.0, 0.05, 0.07, 0.06, 0.03, 0.0, 0.21, 0.28, 0.35], "images_cell_moment_muB": [5.0, 5.0, 5.0, 5.0, 5.0, 5.0, 5.0, 5.0, 5.0], "its_dips_relaxed": [{"minimum_eV": 0.0, "height_A": 2.86, "nearest_neighbours_A": {"O": [2.02], "Se": [2.71, 2.72], "Mo": [2.98]}}]}, {"minimum_eV": 0.35, "height_A": 2.22, "nearest_neighbours_A": {"O": [1.85], "Se": [2.58, 2.58], "Mo": [2.6]}}, {"hop": "climbed", "top_eV": 2.38, "images_height_A": [2.22, 2.68, 1.66, 0.52, -0.28, -0.71, -1.65, -2.23, -3.33], "images_eV": [0.35, 0.19, 1.19, 2.12, 2.38, 1.93, 1.37, 1.13, 0.63], "images_cell_moment_muB": [5.0, 5.0, 3.0, 3.0, 1.0, 1.0, 3.0, 3.0, 5.0], "its_dips_relaxed": [{"minimum_eV": 0.0, "height_A": 2.86, "nearest_neighbours_A": {"O": [2.03], "Se": [2.71, 2.71], "Mo": [2.98]}}]}, {"minimum_eV": 0.63, "height_A": -3.33, "nearest_neighbours_A": {"Se": [2.6, 2.6, 2.6]}}], "crosses_this_far_from_the_axis_A": 1.7}, "structures": {"about": "Cartesian positions in Å, from r²SCAN+rVV10, of the guest and of 24 of the sheet's atoms about its way.", "cell": [[14.866, 8.583, 0.0], [-14.866, 8.583, 0.0], [0.0, 0.0, 17.0]], "empty": ["Mo 3.28 -1.89 -0.03", "Mo 1.55 0.89 -0.09", "Se 3.20 0.01 1.62", "Se 3.30 0.01 -1.68", "Mo 4.93 0.96 0.00", "Mo -1.55 0.89 -0.10", "O 0.00 0.00 0.93", "Se 0.00 0.00 -1.90", "Mo -3.29 3.79 0.00", "Se -1.61 2.77 1.62", "Se -1.66 2.85 -1.68", "Mo 0.00 3.79 -0.03", "Se 1.61 2.77 1.62", "Se 1.66 2.85 -1.68", "Se 0.00 5.68 1.66", "Mo 3.29 3.79 0.00", "Mo -3.28 -1.90 -0.03", "Se -1.59 -2.78 1.62", "Se -1.64 -2.86 -1.68", "Mo 0.00 -1.78 -0.10", "Se 1.59 -2.78 1.62", "Se 1.64 -2.86 -1.68", "Se -3.20 0.01 1.62", "Se -3.30 0.01 -1.68"], "landing_from_above": ["Mn 0.80 0.47 2.77", "Mo 3.27 -1.90 -0.01", "Mo 1.51 0.87 -0.10", "Se 3.23 0.00 1.66", "Se 3.31 0.03 -1.66", "Mo 4.97 1.00 0.00", "Mo -1.59 0.90 -0.09", "O -0.05 -0.03 1.01", "Se -0.02 -0.01 -1.88", "Mo -3.30 3.79 0.00", "Se -1.62 2.77 1.64", "Se -1.66 2.85 -1.68", "Mo -0.01 3.79 -0.01", "Se 1.61 2.80 1.66", "Se 1.68 2.85 -1.66", "Se 0.00 5.69 1.66", "Mo 3.35 3.81 0.00", "Mo -3.29 -1.90 -0.03", "Se -1.61 -2.79 1.62", "Se -1.65 -2.88 -1.69", "Mo -0.01 -1.82 -0.09", "Se 1.59 -2.79 1.64", "Se 1.64 -2.86 -1.68", "Se -3.23 0.00 1.62", "Se -3.31 0.01 -1.69"], "landing_from_below": ["Mn 1.73 1.00 -3.47", "Mo 3.26 -1.91 -0.05", "Mo 1.47 0.85 -0.19", "Se 3.18 0.05 1.54", "Se 3.37 0.00 -1.71", "Mo 5.00 1.00 -0.01", "Mo -1.58 0.89 -0.12", "O -0.04 -0.02 0.87", "Se -0.12 -0.07 -2.00", "Mo -3.30 3.79 0.01", "Se -1.61 2.75 1.60", "Se -1.69 2.86 -1.71", "Mo -0.02 3.78 -0.05", "Se 1.63 2.73 1.54", "Se 1.69 2.92 -1.71", "Se 0.01 5.65 1.66", "Mo 3.37 3.83 -0.01", "Mo -3.29 -1.90 -0.03", "Se -1.59 -2.78 1.62", "Se -1.67 -2.90 -1.69", "Mo -0.02 -1.82 -0.12", "Se 1.58 -2.77 1.60", "Se 1.63 -2.89 -1.71", "Se -3.21 0.01 1.61", "Se -3.35 0.01 -1.69"], "top_of_the_path": ["Mn 0.40 1.65 -0.39", "Mo 3.63 -1.99 0.03", "Mo 1.69 -0.25 0.17", "Se 3.48 -0.07 1.83", "Se 3.40 -0.04 -1.59", "Mo 5.03 0.98 0.06", "Mo -1.89 0.76 -0.17", "O -0.27 0.03 0.86", "Se -0.18 -0.09 -1.95", "Mo -3.28 3.81 -0.03", "Se -1.56 2.76 1.49", "Se -1.59 2.86 -1.68", "Mo 0.05 4.11 -0.06", "Se 1.61 2.71 1.40", "Se 1.66 3.05 -1.78", "Se 0.01 5.83 1.73", "Mo 3.35 3.85 -0.04", "Mo -3.39 -1.93 -0.06", "Se -1.75 -2.81 1.67", "Se -1.77 -2.94 -1.77", "Mo -0.29 -1.89 -0.10", "Se 1.60 -2.62 1.60", "Se 1.68 -2.73 -1.55", "Se -3.36 -0.05 1.64", "Se -3.51 -0.07 -1.82"]}, "run_times": ["relaxation with r²SCAN+rVV10 in our DFT code (3 atoms): 7 s on 8 vCPUs (AMD EPYC).", "starting structures, relaxed by the learned potential PET-MAD-S 1.6 (81 atoms): 52 s on 4 vCPUs (AMD EPYC).", "r²SCAN+rVV10 relaxations in our DFT code, with searches for lower electronic states, 17 runs (81 to 82 atoms): 172 to 3,799 s each on 16 vCPUs (AMD EPYC, Intel Xeon).", "a search for resting places and paths, by the learned potential PET-MAD-S 1.6 (82 atoms): 1,546 s on 8 vCPUs (AMD EPYC).", "r²SCAN+rVV10 climbing elastic band in our DFT code, with a search for lower electronic states at its top, 2 runs (82 atoms): 3,845 to 5,166 s each on 16 vCPUs (Intel Xeon).", "single points in our DFT code, with searches for lower electronic states, by r²SCAN+rVV10, rev-vdW-DF2, RPBE, 5 runs (1 to 82 atoms): 77 to 2,548 s each on 16 vCPUs (AMD EPYC, Intel Xeon).", "HSE06+rVV10 single point in our DFT code, started from r²SCAN+rVV10's, with searches for lower electronic states, 3 runs (82 atoms): 75 to 107 s each on one H100.", "single points in our DFT code, with searches for lower electronic states, by r²SCAN+rVV10 (81 atoms): 351 s on 16 vCPUs (AMD EPYC).", "HSE06+rVV10 single point in our DFT code, started from r²SCAN+rVV10's, with searches for lower electronic states, 2 runs (1 to 81 atoms): 23 to 54 s each on one H200.", "r²SCAN+rVV10 relaxation of the solid metal in our DFT code (2 atoms): 43 s on 8 vCPUs (AMD EPYC)."]}